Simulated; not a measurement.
{"formula": "Ti3Zn2O", "space_group": "P4_132", "property": "orbital make-up of the electronic states", "method": {"name": "r²SCAN, with Löwdin's projections of the states", "program": "our DFT code", "known_error": "In our tests on 61 crystals, our DFT code and VASP agreed within 0.05 eV on a centre and 1 point on a share nine times in ten, but another choice of orbitals often changes a share by 10 to 60% of itself, and typically moves a centre by 0.1 eV, or by 0.3 for an early metal's d and 0.7 for a metal's p."}, "notes": ["Our DFT code projects the states on free atoms' orbitals, made orthogonal by Löwdin's method, and our own script averages over energy, so counts and shares are approximate.", "A shell's centre is the mean energy of the middle 80% of its filled states, over all its element's atoms, and its marks are the means around their 10% and 90% points. Its count includes its share of the bonds, so a formally empty shell has one too.", "What a shell has below the lowest energy that is counted, as in the 2s bands of N, O and F, is left out, so its count can be short.", "In our tests against measurement (in arXiv:1505.05245 and arXiv:2007.11150), r²SCAN put the d states of Zn and Cd 1.6 to 3.2 eV too high.", "Energies are from the Fermi level, and states are counted down to −12 eV, or −17 for Zn 3d. A shell may have gaps between its marks, so its centre is a mean and needn't be a level. Weight in a distant band can pull a mark far out, and the centre too.", "Densities of states are of both spins, and are converged to about 5%, except beside narrow peaks and in dips. Those at the Fermi level are averaged over about 0.1 eV, so beside a steep edge they take in its tail.", "The rest of the states lies in shells that aren't named, such as most elements' outer s, or in no orbital, as between the atoms. Most metals' empty p shells aren't projected on, so their neighbours' counts and shares take in part of that weight."], "caution": "The crystal's structure or ground state is in some doubt; see the notes after the results.", "structure": {"cell": {"a": 6.808}, "sites": [["Ti", "12d", 0.125, 0.2084, 0.4584], ["Zn", "8c", 0.0717, 0.0717, 0.0717], ["O", "4a", 0.375, 0.375, 0.375]], "relaxed_in": "r²SCAN", "starting_structure": "a calculated one from the Alexandria database"}, "values": {"filled_shells": {"Ti 3d": {"electrons_per_atom": 3.0, "centre_eV": -1.71, "lower_mark_eV": -6.4, "upper_mark_eV": -0.3}, "Zn 3d": {"electrons_per_atom": 9.9, "centre_eV": -7.37, "lower_mark_eV": -7.8, "upper_mark_eV": -6.9}, "O 2p": {"electrons_per_atom": 4.9, "centre_eV": -7.17, "lower_mark_eV": -8.1, "upper_mark_eV": -6.0}}, "states_at_the_fermi_level_per_eV_per_atom": 0.65, "mean_states_per_eV_per_atom_in_ranges_from_the_fermi_level": {"−1.5 to 0 eV": 0.76, "−0.3 to 0 eV": 0.53, "0 to 0.3 eV": 0.7, "0 to 1.5 eV": 0.58}, "shares_at_the_fermi_level_percent": {"Ti 3d": 88, "Zn 3d": 1, "O 2p": 1, "the rest": 10}, "states_at_the_fermi_level_per_eV_per_atom_of_its_element": {"Ti 3d": 1.15, "Zn 3d": 0.024, "O 2p": 0.047}}, "ground_state": {"method": "r²SCAN", "program": "our DFT code", "energy_above_hull_meV_per_atom": 0, "magnetic_order": "ferromagnetic", "kind_of_order_is_decided_in_this_method": false}, "notes_on_the_results": {"notes": ["Within 1.5 eV of the Fermi level the density of states, per eV and atom and averaged over about 0.1 eV, is highest (1.04) at −1.15 eV. It stays above half of that from −1.68 to −0.18 eV, which reaches beyond those 1.5 eV. Within 1.5 eV of the Fermi level it is lowest (0.42) at +0.65 eV.", "The remaining notes are on the crystal's structure and ground state.", "The magnetic order is undecided, since the lowest states are too close to rank with confidence. DFT often gives a metal weak moments that the real one lacks, so this one's may not be real."]}, "run_times": {"this_property": ["Our DFT code, r²SCAN single point with density of states (24 atoms, 5×5×5 k-mesh, 10×10×10 k-mesh for the density of states, spin-polarised): 86 s on 16 vCPUs (AMD EPYC)."]}}